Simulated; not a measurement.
{"formula": "Y2MgHfO6", "space_group": "P2_1/c", "property": "surface energy and band edges", "of": {"face": "(0 1 0)", "termination": "2 O, with YO at 0.78 Å beneath it as cut"}, "method": {"name": "r²SCAN on a slab, with HSE06 for the band edges that are marked so", "program": "dft", "known_error": "In our tests on ten faces, ionisation energies were on average 0.4 eV off in HSE06 and 0.8 in r²SCAN, and up to 1.1 and 1.7 too low (MgO), and seven faces' affinities 0.3 and 0.4 eV off on average, and up to 0.9 and 1.2; the surface energy is untested."}, "notes": ["The band edges are the crystal's own, and leave out the face's states in the gap.", "The cut breaks 14.1 Y–O (2.32 to 2.54 Å), 4.7 Hf–O (2.08 Å) and 4.7 Mg–O (2.08 Å) bonds per nm², for the two new faces together.", "The slab is bare and stoichiometric. A learned potential (PET-OMat) chose its cut and starting positions, from which r²SCAN relaxed it, with its middle held. A reconstruction may have been missed.", "The values leave out spin–orbit coupling.", "The remaining notes are on the crystal's structure and ground state.", "The gap in r²SCAN is typically 20 to 30% too narrow, by our tests."], "structure": {"cell": {"a": 5.397, "b": 5.677, "c": 9.487, "beta": 123.67}, "sites": [["Y", "4e", 0.225, 0.0629, 0.7466], ["Mg", "2a", 0, 0, 0], ["Hf", "2d", 0.5, 0, 0.5], ["O", "4e", 0.1295, 0.1941, 0.4373], ["O", "4e", 0.2372, 0.6985, 0.4295], ["O", "4e", 0.3808, 0.0547, 0.2526]], "relaxed_in": "r²SCAN", "starting_structure": "a guess, made by putting other elements into a known structure and scaling its cell", "slab": {"atoms": 60, "thickness_A": 17.0, "surface_cell": {"a": 5.4, "b": 7.9, "gamma": 91.0}}}, "values": {"surface_energy_J_per_m2": 1.52, "ionisation_energy_eV": 6.61, "electron_affinity_eV": 1.28, "ionisation_energy_hse06_eV": 7.29, "electron_affinity_hse06_eV": 0.87, "gap_at_face_eV": 3.81, "filled_surface_states_above_valence_top_eV": 0.53, "empty_surface_states_below_conduction_bottom_eV": 0.97, "tensile_surface_stress_averaged_over_directions_N_per_m": 1.0, "outer_atoms_move_out_from_slab_middle_A": {"O": -0.27}}, "ground_state": {"method": "r²SCAN", "program": "dft", "energy_above_hull_meV_per_atom": 37, "magnetic_order": "none"}, "notes_on_the_results": {"notes": ["Relaxing forms new Y–O bonds of 2.22 Å in place of severed ones.", "Another cut of this face gives 1.67 J/m²."]}, "run_times": {"this_property": ["The learned potential PET-OMat, first guess at the structure, which DFT may not use (20 atoms): 14 s on 4 vCPUs (Intel Xeon).", "The learned potential PET-OMat, screening and relaxations of candidate slabs, 3 runs (at most 128 atoms): from 90 s (1 face) to 11 min (16 faces) on 16 vCPUs, summing to 14 min.", "r²SCAN relaxation in a fixed cell, 8 runs (cell with vacuum): from 18 s (40 atoms, 9 k-points, 6 steps) to 4.6 min (120 atoms, 6 k-points, 7 steps) on 16 vCPUs, summing to 8.5 min.", "r²SCAN single point, 9 runs (cell with vacuum): from 15 s (40 atoms, 12 k-points) to 48 s (120 atoms, 6 k-points) on 16 vCPUs, summing to 3.9 min.", "r²SCAN single point, 6 runs: from 27 s (20 atoms, 60 k-points) to 52 s (40 atoms, 6 k-points, cell with vacuum) on 4 vCPUs (Intel Xeon), summing to 4.0 min.", "r²SCAN single point with band energies, 4 runs (cell with vacuum): from 42 s (60 atoms, 12 k-points, bands at 22 k-points) to 4.8 min (60 atoms, 12 k-points, bands at 29 k-points) on 16 vCPUs, summing to 11 min.", "r²SCAN single point with band energies, 2 runs (20 atoms, bands at 1 k-point): 18 s (24 k-points) and 19 s (36 k-points) on 4 vCPUs (Intel Xeon).", "HSE06 single point with band energies (20 atoms, 24 k-points, bands at 2 k-points): 13 s on 16 vCPUs (AMD EPYC).", "HSE06 single point, 4 runs (cell with vacuum): from 55 s to 2.8 min (both of those: 40 atoms, 6 k-points) on 16 vCPUs, summing to 6.8 min.", "Together these used 12 vCPU-hours.", "These runs were for 4 cuts of its faces together."]}}